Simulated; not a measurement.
{"formula": "AgCu5Cl12", "space_group": "P-1", "property": "effective masses", "method": {"name": "r²SCAN+rVV10 without spin–orbit coupling or phonons, as the bare bands' conductivity masses, averaged over each edge's carriers at 300 K", "program": "The DFT code and BoltzTraP2 26.3.1"}, "notes": ["A carrier's mass is the harmonic mean over directions.", "The distance to the next band is the least at one k-point, among the states within 0.1 eV of the edge.", "A density-of-states mass is that of one band with both spins which would hold as many carriers.", "The moments are held in their order, which a real crystal may have lost at 300 K. Another order, even of nearly the same energy, can halve or double a heavy mass.", "Values are capped at 50 mₑ. A heavier mass is only rough, and the interpolation's noise can make it far too light.", "Coordinates of k are in the reciprocal axes of the conventional cell.", "The remaining notes are on the crystal's structure and ground state.", "r²SCAN binds monovalent Cu in halides too weakly against divalent Cu and the metal, by 0.3 to 0.5 eV for each Cu atom in our tests against measurement. So it makes the real CuCl, CuBr and CuI unstable, and halides with less Cu too stable.", "Without a U, the gap in r²SCAN+rVV10 of a compound with moments on an open d shell can be several times too narrow.", "r²SCAN+rVV10 can choose the wrong magnetic order, or give one to a crystal that really has none."], "caution": "Some of these results are doubtful; see the notes after them.", "values": {"electron_mass_mₑ": 5.4, "electron_masses_by_direction_mₑ": {"at 4° from b": 2.5, "at 3° from a": 6.3, "normal to the ab plane": "over 50"}, "electron_mass_within_layers_mₑ": 3.6, "electron_density_of_states_mass_mₑ": 3.4, "effective_density_of_conduction_states_at_300_K_per_cm3": 1.6e+20, "conduction_bottom_at": "zone-boundary point k = (0.5, 0, 0)", "distance_to_the_next_conduction_band_of_its_spin_eV": 0.4, "distance_to_the_conduction_bottom_of_the_other_spin_eV": 0.41, "hole_mass_mₑ": 1.8, "hole_masses_by_direction_mₑ": {"at 6° from [110]": 0.75, "at 22° from a": 3.1, "normal to the ab plane": "over 50"}, "hole_mass_within_layers_mₑ": 1.2, "hole_density_of_states_mass_mₑ": 1.9, "effective_density_of_valence_states_at_300_K_per_cm3": 6.4e+19, "valence_top_at": "zone-boundary point k = (0, 0, 0.5)", "distance_to_the_next_valence_band_of_its_spin_eV": 0.11, "distance_to_the_valence_top_of_the_other_spin_eV": 0.12}, "structure": {"cell": {"a": 3.706, "b": 9.019, "c": 12.024, "alpha": 96.71, "beta": 74.89, "gamma": 96.92}, "sites": [["Ag", "1a", 0, 0, 0], ["Cu", "1f", 0.5, 0, 0.5], ["Cu", "2i", 0.172, 0.3338, 0.4986], ["Cu", "2i", 0.2771, 0.6607, 0.0066], ["Cl", "2i", 0.2323, 0.8688, 0.1308], ["Cl", "2i", 0.2426, 0.1134, 0.3814], ["Cl", "2i", 0.2766, 0.4511, 0.8812], ["Cl", "2i", 0.0959, 0.5523, 0.6178], ["Cl", "2i", 0.1823, 0.2338, 0.1134], ["Cl", "2i", 0.5522, 0.7782, 0.3857]], "relaxed_in": "r²SCAN+rVV10", "starting_structure": "a calculated one from the Alexandria database"}, "ground_state": {"method": "r²SCAN+rVV10", "program": "dft", "energy_above_hull_meV_per_atom": 21, "magnetic_order": "ferrimagnetic"}, "notes_on_the_results": {"notes": ["Electrons, whose edge lies at the zone-boundary point k = (0.5, 0, 0): 2.55 mₑ at 4° from b, 6.30 at 3° from a and 160 normal to the ab plane, with a harmonic mean of 5.38. Within the layers the mass runs from 2.55 mₑ at 4° from b to 6.30 at 3° from a, with a harmonic mean of 3.63. Their density-of-states mass, that of one band with both spins which would hold as many carriers as all their valleys do, is 3.43 mₑ. At the edge's own wavevector, the next band of its spin lies 0.56 eV higher. Among the states within 0.1 eV of the edge, that vertical distance falls to about 0.40 eV. The other spin's edge lies about 0.41 eV higher.", "Holes, whose edge lies at the zone-boundary point k = (0, 0, 0.5): 0.75 mₑ at 6° from [110], 3.13 at 22° from a and 690 normal to the ab plane, with a harmonic mean of 1.82. Within the layers the mass runs from 0.75 mₑ at 6° from [110] to 3.13 at 22° from a, with a harmonic mean of 1.21. Their density-of-states mass, that of one band with both spins which would hold as many carriers as all their valleys do, is 1.87 mₑ. At the edge's own wavevector, the next band of its spin lies 0.18 eV lower. Among the states within 0.1 eV of the edge, that vertical distance falls to about 0.11 eV. The other spin's edge lies about 0.12 eV lower.", "HSE06 puts the conduction bottom at zone-boundary point k = (0.5, 0, 0.5), so the electrons' masses may differ from these.", "The gap of these bands, 0.35 eV, is well under HSE06's, 1.35, but HSE06 can overstate the gaps of such compounds, so either may be the nearer.", "The real crystal may be a metal, without these band edges.", "The remaining notes are on the crystal's structure and ground state.", "The crystal's relaxation moved far from the starting structure."], "on_the_method": {"known_error": "We have no test on magnets or on bands as narrow as its electrons', whose masses depend strongly on the functional, and whose real carriers often hop as small polarons."}}, "run_times": {"this_property": ["r²SCAN+rVV10 single point with band energies, 5 runs (18 atoms, 120 k-points, spin-polarised): from 28 s (bands at 263 k-points) to 1.8 min (bands at 302 k-points) on 16 vCPUs, summing to 6.5 min.", "BoltzTraP2, band interpolation and Boltzmann transport (18 atoms, 12 bands, 599 irreducible k-points): 10 s on 4 vCPUs (AMD EPYC).", "Together these used 1.7 vCPU-hours."]}}